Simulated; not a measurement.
{"formula": "La6Ni2Pd", "space_group": "Immm", "property": "vacancy", "of": {"defect": "Ni vacancy", "site": ["Ni", "4g", 0, 0.1256, 0], "charge": 0}, "method": {"name": "r²SCAN supercell, relaxed in a fixed cell", "program": "dft", "known_error": "In 25 pure metals the vacancy's energy was 0.3 eV from the measured one on average and up to 1.1 eV off; no alloy or metallic compound was checked, and of magnetic compounds only two oxides, whose O vacancies were 0.3 and 0.9 eV too high."}, "notes": ["It is in a supercell of 54 atoms that repeats every 10.3 Å.", "In the compound the chemical potential of Ni is at most its element's, and wherever it is lower, the vacancy costs less by as much.", "An element's sites are numbered in the order in which the structure lists them."], "values": {"formation_energy_with_its_atom_put_in_its_element_eV": 0.99, "the_same_with_no_atom_moved_eV": 1.09, "element_as": "ferromagnetic fcc Ni (space group Fm-3m)", "change_of_net_moment_muB": 0.0}, "structure": {"cell": {"a": 9.354, "b": 10.275, "c": 10.492}, "sites": [["La", "8l", 0, 0.2932, 0.1971], ["La", "8m", 0.2209, 0, 0.1651], ["La", "8n", 0.3099, 0.3267, 0], ["Ni", "4g", 0, 0.1256, 0], ["Ni", "4i", 0, 0, 0.3589], ["Pd", "2b", 0, 0.5, 0.5], ["Pd", "2d", 0.5, 0, 0.5]], "relaxed_in": "r²SCAN", "starting_structure": "a calculated one from the Alexandria database"}, "ground_state": {"method": "r²SCAN", "program": "dft", "energy_above_hull_meV_per_atom": 24, "magnetic_order": "none"}, "notes_on_the_results": {"notes": ["Of the sites that DFT relaxed, the cheapest is Ni1.", "Relaxing moves the nearest atoms: 1 Ni by 0.25 Å inwards; 6 La by between 0.22 Å inwards and 0.05 Å outwards.", "A learned potential (PET-OMat) gave DFT its first guesses, and found no other low minimum by pushing the atoms around this vacancy. Also relaxed: Ni2, 0.13 eV higher (its largest move is La's 0.09 Å)."]}, "run_times": {"this_property": ["The learned potential PET-OMat, relaxations of a supercell with a vacancy (53 atoms, 2 defect positions): 30 s on 16 vCPUs (AMD EPYC).", "r²SCAN relaxation in a fixed cell, 3 runs (9 k-points, 5 steps): from 53 s (53 atoms) to 60 s (54 atoms) on 16 vCPUs, summing to 2.8 min.", "r²SCAN single point, 9 runs: from 27 s (53 atoms, 9 k-points) to 3.5 min (53 atoms, 120 k-points) on 16 vCPUs (AMD EPYC), summing to 18 min.", "r²SCAN single point (18 atoms, 3×3×3 k-mesh): 23 s on 4 vCPUs (AMD EPYC).", "Together these used 5.8 vCPU-hours.", "Its runs, timed or not, include those on the perfect crystal, but not any shared ones behind its element's energy."]}}